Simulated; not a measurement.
{"formula": "Bi25VO40", "space_group": "C2", "property": "refractive index and optical absorption", "method": {"name": "r²SCAN by independent particles, moved to HSE06's gap, without excitons, local fields, phonons or spin–orbit coupling", "program": "dft", "known_error": "In our tests on 54 crystals with direct gaps over 1.2 eV, it missed the refractive index measured below the gap by 3% on average, while Abbe numbers were about a quarter too high, and absorption near the edge was often only half the measured."}, "notes": ["If p, d or f levels of Bi form a band edge, spin–orbit coupling mixes them, which can brighten a weak or forbidden transition, though not one that parity forbids.", "The onsets share the error of HSE06's gap. In our tests on 25 oxides of early transition metals to which it gave 2 to 4 eV, HSE06 missed the measured gap, mostly an edge of absorption, by 0.4 eV on average, and was usually too wide.", "Coordinates of k are in the reciprocal axes of the conventional cell.", "The remaining notes are on the crystal's structure and ground state.", "With spin–orbit coupling a gap in r²SCAN is usually too narrow, so it needn't be nearer the real one than the gap without."], "caution": "The crystal's structure or ground state is in some doubt; see the notes after the results.", "values": {"refractive_index_at_long_wavelengths": 2.36, "electronic_permittivity": 5.55, "refractive_index_at_589_nm": 2.47, "birefringence_at_long_wavelengths": 0.003, "birefringence_at_589_nm": 0.004, "abbe_number": 16, "onset_of_direct_absorption_at_1_per_μm_eV": 3.62, "onset_above_band_gap_eV": 0.66, "onset_of_direct_absorption_at_10_per_μm_eV": 3.95, "direct_absorption_at_589_nm_per_μm": 0, "efficiency_of_an_ideal_solar_cell_0.5_μm_thick_by_direct_absorption_percent": 1.2}, "structure": {"cell": {"a": 14.591, "b": 10.28, "c": 14.561, "beta": 89.95}, "sites": [["Bi", "2a", 0, 0, 0], ["Bi", "4c", 0.0702, 1.0059, 0.2472], ["Bi", "4c", 0.0761, 0.506, 0.7533], ["Bi", "4c", 0.0766, 0.2041, 0.5995], ["Bi", "4c", 0.0862, 0.6898, 0.0953], ["Bi", "4c", 0.0908, 0.3279, 0.0825], ["Bi", "4c", 0.1026, 0.8454, 0.5762], ["Bi", "4c", 0.1479, 0.3484, 0.328], ["Bi", "4c", 0.1532, 0.8384, 0.8327], ["Bi", "4c", 0.1623, 0.1923, 0.8477], ["Bi", "4c", 0.1738, 0.703, 0.3463], ["Bi", "4c", 0.245, 0.0219, 0.0662], ["Bi", "4c", 0.2495, 0.0525, 0.4277], ["V", "2b", 0, 0.5268, 0.5], ["O", "4c", -0.002, 0.1382, 0.8864], ["O", "4c", 0.0002, 0.3245, 0.3027], ["O", "4c", 0.001, 0.6234, 0.5961], ["O", "4c", 0.001, 0.8415, 0.1821], ["O", "4c", 0.0546, 0.0336, 0.6859], ["O", "4c", 0.0547, 0.5334, 0.1936], ["O", "4c", 0.0963, 0.4299, 0.4989], ["O", "4c", 0.1211, 0.3839, 0.8674], ["O", "4c", 0.1239, 0.8899, 0.3647], ["O", "4c", 0.14, 0.8945, 0.9939], ["O", "4c", 0.1309, 0.1616, 0.3823], ["O", "4c", 0.1298, 0.6479, 0.8704], ["O", "4c", 0.1797, 0.1985, 0.0001], ["O", "4c", 0.1763, 0.2747, 0.1901], ["O", "4c", 0.1805, 0.7729, 0.6834], ["O", "4c", 0.1823, 0.5129, 0.0557], ["O", "4c", 0.1863, 0.2675, 0.6797], ["O", "4c", 0.1896, 1.0154, 0.5556], ["O", "4c", 0.1919, 0.757, 0.1784], ["O", "4c", 0.2002, 0.724, 0.4969]], "relaxed_in": "r²SCAN", "starting_structure": "a calculated one from the Materials Project"}, "ground_state": {"method": "r²SCAN", "program": "dft", "energy_above_hull_meV_per_atom": 3, "magnetic_order": "none"}, "notes_on_the_results": {"notes": ["Every transition is moved up by 0.61 eV, which makes the least direct gap 2.98 eV, as in HSE06. That is also its band gap, to within 0.02 eV. The calculated cell is nearly 2 copies of a smaller one, whose bands it folds together, so the least direct gap here may be an indirect gap of that smaller cell.", "The transition across r²SCAN's least direct gap, at the zone-boundary point k = (1, 0, 0) in this cell's folded zone, is forbidden or nearly so: its Kane energy 2|p|²/m is under 0.01 eV. The first transition at that point whose mean Kane energy is 1 eV or more lies 1.05 eV higher.", "Direct absorption that is under 1 per μm, but can still matter in a thick piece, begins at the least direct gap of 2.98 eV.", "The polarisations' onsets lie close together: their spread, from where one reaches 1 per μm to where all do, is 0.05 eV.", "Up to 10 eV, the mean ε₂, smoothed by 0.1 eV, has a peak of 8.5 at 6.2 eV.", "Sunlight (AM1.5G) offers 2.1 mA/cm² above the band gap of 2.96 eV, of which a film 500 nm thick on a mirror, with no reflection at its front, absorbs 0.5. With only the radiative loss of a perfect absorber with that gap, a film's efficiency would be 1.2%.", "Spin–orbit coupling, which is left out, narrows the band gap by 0.29 eV, and may move the onsets by as much. The Abbe number would be lower, with the edge so near to blue light.", "The remaining notes are on the crystal's structure and ground state.", "The ground state's band edges weren't searched for again with spin–orbit coupling, so its gap with that may be too wide.", "Without spin–orbit coupling, a wide gap in r²SCAN of an oxide of Bi is typically within about 10% of the measured edge of absorption."]}, "run_times": {"this_property": ["HSE06 single point with band energies (66 atoms, 4 k-points, bands at 4 k-points): 2.2 min on 32 vCPUs (Intel Xeon).", "r²SCAN single point with independent-particle optics (66 atoms, 18 k-points, 539 bands, k·p interpolation between the k-points): 2.5 min on 16 vCPUs (AMD EPYC).", "r²SCAN single point with independent-particle optics (66 atoms, 18 k-points, 1 k-point for the optics, 103 empty bands): 1.9 min on 16 vCPUs (AMD EPYC).", "Together these used 2.4 vCPU-hours."]}}